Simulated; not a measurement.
{"formula": "K2Cu2AuI6", "space_group": "C2/m", "property": "relaxed structure and formation energy", "method": {"name": "r²SCAN+rVV10", "program": "our DFT code"}, "notes": ["DFT took every step of the relaxation. No distortion of lower symmetry was looked for, except any that an order of spins or orbitals brings, so the crystal may be unstable against one.", "The values with spin–orbit coupling rest on a further run, with no atom moved. All the others leave it out. In our tests on six compounds, our DFT code and VASP differed by 0.01 eV per atom on average in the coupling's effect on the formation energy.", "The hull is built from a list of measured and predicted phases of these elements, in the same method. Most of those were relaxed by a learned potential and then loosely by DFT, which in a few left the potential's cell as it was.", "In our tests the cohesive energies of 22 transition metals missed by 0.4 eV per atom on average, and a compound carries its elements' errors in proportion.", "The states at the Fermi level are averaged over about 0.1 eV.", "A label such as I1 counts that element's sites, in the structure's order.", "The formation energy is relative to bcc K, fcc Cu, fcc Au and solid I₂.", "Our list of phases has no other structure of this formula, so none was compared.", "r²SCAN binds monovalent Cu in halides too weakly against divalent Cu and the metal, by 0.3 to 0.5 eV for each Cu atom in our tests against measurement. So it makes the real CuCl, CuBr and CuI unstable, and halides with less Cu too stable."], "values": {"formation_energy_eV_per_atom": -0.628, "energy_above_hull_meV_per_atom": 96, "cohesive_energy_eV_per_atom": 2.69, "band_gap_eV": 0.0, "states_at_fermi_level_per_eV_per_atom": 0.21, "unenhanced_sommerfeld_coefficient_mJ_per_K2_per_mol_of_atoms": 0.51, "density_g_per_cm3": 4.94, "volume_Å3_per_atom": 35.53, "magnetic_order": "none", "formation_energy_with_spin_orbit_eV_per_atom": -0.611, "band_gap_with_spin_orbit_eV": 0.0, "states_at_fermi_level_with_spin_orbit_per_eV_per_atom": 0.22, "dimensions_of_bonding": 3, "is_polar": false, "nearest_neighbours_Å": {"Cu–I": 2.5, "Au–I": 2.77, "K–I": 3.46}, "neighbours": {"K": "8 I at 3.46 to 4.10 Å [2 more I at 4.81 Å]", "Cu": "3 I (1 at 2.50 and 2 at 2.55 Å) and 1 Cu at 2.61 Å [CuI₃, with angles of 99 and 127°]", "Au": "6 I (4 at 2.77 and 2 at 3.54 Å) [AuI₄ square]", "I1": "1 Cu at 2.50 Å, 4 K (1 at 3.46, 2 at 3.97 and 1 at 4.10 Å) and 1 Au at 3.54 Å", "I2": "1 Cu at 2.55 Å, 1 Au at 2.77 Å (Cu–I–Au 127°) and 2 K at 3.62 and 3.68 Å"}, "lowest_mixture_of_other_formulas": [{"formula": "Cu3I4", "space_group": "P-43m", "share_of_atoms": 0.424, "formation_energy_eV_per_atom": -0.217, "structure_is_from": "OQMD"}, {"formula": "KAuI3", "space_group": "P2_1/c", "share_of_atoms": 0.303, "formation_energy_eV_per_atom": -0.728, "structure_is_from": "the Materials Project"}, {"formula": "KI", "space_group": "Fm-3m", "share_of_atoms": 0.242, "formation_energy_eV_per_atom": -1.693, "structure_is_from": "the Materials Project"}, {"formula": "Au", "share_of_atoms": 0.03}], "energy_above_that_mixture_meV_per_atom": 96}, "structure": {"cell": {"a": 15.051, "b": 7.724, "c": 7.533, "beta": 116.81}, "sites": [["K", "4i", 0.2387, 0, 0.701], ["Cu", "4i", 0.4461, 0, 0.3072], ["Au", "2a", 0, 0, 0], ["I", "4i", 0.2615, 0, 0.1787], ["I", "8j", 0.0533, 0.2486, 0.2958]], "relaxed_in": "r²SCAN+rVV10", "before_relaxation": {"source": "a calculated one from the Alexandria database", "space_group": "C2/m", "cell": {"a": 15.639, "b": 7.823, "c": 7.451, "beta": 110.62}, "sites": [["K", "4i", 0.229, 0, 0.6981], ["Cu", "4i", 0.4589, 0, 0.3043], ["Au", "2a", 0, 0, 0], ["I", "4i", 0.2873, 0, 0.2036], ["I", "8j", 0.0614, 0.2467, 0.2894]]}}, "notes_on_the_results": {"notes": ["Through its 3 I, Cu shares corners with 3 Au. Through its 6 I, Au shares corners with 6 Cu. That count leaves out K.", "No lower state came from starting with parallel or opposed spins."], "on_the_method": {"known_error": "On compounds with a large volume per atom in our tests, it missed measured formation enthalpies by 0.06 eV per atom and volumes by 1.7% on average. Its competing phases and elements may have used any of our builds. Put on one zero, their energies agreed within 0.13 meV per atom in nine of ten, but about one magnetic run in fifty ended in another state."}}, "run_times": {"relaxation_and_ground_state": ["The learned potential PET-MAD, first guess at the structure, which DFT may not use (11 atoms): 10 s on 4 vCPUs (Intel Xeon).", "Our DFT code, r²SCAN+rVV10 single point, 7 runs (11 atoms): from 21 s (50 k-points, light settings) to 41 s (30 k-points, spin-polarised) on 4 vCPUs (Intel Xeon), summing to 3.1 min.", "Our DFT code, r²SCAN+rVV10 single point, 24 runs (spin-polarised, light settings): from 10 s to 44 s (both of those: 22 atoms, 24 k-points) on 16 vCPUs, summing to 9.4 min.", "Our DFT code, r²SCAN+rVV10 relaxation, 7 runs (11 atoms): from 10 s (48 k-points, 2 steps) to 42 s (120 k-points, 7 steps) on 16 vCPUs (Intel Xeon), summing to 3.8 min.", "Our DFT code, r²SCAN+rVV10 single point with band energies (11 atoms, 135 k-points, bands at 164 k-points): 39 s on 16 vCPUs (Intel Xeon).", "Our DFT code, r²SCAN+rVV10 single point with density of states (11 atoms, 48 k-points, 384-point k-mesh for the density of states): 21 s on 16 vCPUs (Intel Xeon).", "Our DFT code, r²SCAN+rVV10+SOC single point with density of states (11 atoms, 48 k-points, 384-point k-mesh for the density of states): 88 s on 16 vCPUs (Intel Xeon).", "Together these used 4.4 vCPU-hours."]}}